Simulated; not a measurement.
{"formula": "Ti2Pd", "space_group": "I4/mmm", "property": "core-level shift in X-ray photoemission", "of": {"line": "Pd 3d", "reference": "palladium, in space group 225"}, "method": {"name": "r²SCAN without spin–orbit coupling, with a core electron lifted to the Fermi level on one atom in a supercell of 27 atoms, and the valence electrons relaxed (ΔSCF). Our own script subtracts the reference crystal's result", "program": "VASP 6.6.1", "known_error": "In our tests on 43 lines of metals it missed the measured shifts by 0.3 eV on average, and Pd's and Pt's in intermetallics were about 0.6 too high."}, "notes": ["A positive shift is a higher binding energy than the reference's. The initial-state part is from the level's depth in the ground state, and the screening part is positive where the hole is screened less well than in the reference. Satellites, vibrations and surfaces are left out.", "The level's depth is from the crystal's own cell, and the screening part from two runs of the supercell with the same settings, with the hole and without. There the hole's atom is a species of its own, and the others may have softer PAW files.", "The reference was calculated at its measured structure."], "structure": {"cell": {"a": 3.102, "c": 9.933}, "sites": [["Ti", "4e", 0, 0, 0.3359], ["Pd", "2a", 0, 0, 0]], "relaxed_in": "r²SCAN", "starting_structure": "a measured one from the Crystallography Open Database"}, "values": {"binding_energy_from_the_fermi_level_eV": 336.89, "binding_energy_shift_eV": 1.81, "initial_state_part_eV": 1.41, "screening_part_eV": 0.4, "counted_from": "the Fermi level", "reference_counted_from": "the Fermi level"}, "ground_state": {"method": "r²SCAN", "program": "our DFT code", "energy_above_hull_meV_per_atom": 0, "magnetic_order": "none"}, "run_times": {"this_property": ["VASP, r²SCAN ground state with its core levels, 2 runs: 15 s (1 atom, 24×24×24 k-mesh) and 44 s (3 atoms, 4,608 k-points) on 16 vCPUs (AMD EPYC).", "VASP, r²SCAN ΔSCF core-level binding energy from a ground state and a core-hole run, 2 runs (27 atoms, 4×4×4 k-mesh): 4.9 to 5.7 min each on 16 vCPUs (AMD EPYC).", "Together these used 3.1 vCPU-hours.", "Its runs, timed or not, include those on its reference."]}}